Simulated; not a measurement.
{"formula": "TiIr2Zn", "space_group": "Fm-3m", "property": "plasma frequency and Fermi velocity", "method": {"name": "r²SCAN", "program": "The DFT code and BoltzTraP2 26.3.1", "known_error": "In our tests on 28 metals, its plasma frequencies missed the measured ones by 13% in the median and were mostly too high, most of all in the magnets Fe and FeSn, at 1.7 and 2.6 times the measured."}, "notes": ["BoltzTraP2 interpolated the bands from 752 irreducible k-points. The sums over the Fermi surface are at 300 K, without spin–orbit coupling. The plasma frequency is Drude's, unscreened. All electrons are taken to have one mean free path λ, which isn't calculated. Correlations that make electrons heavier are left out."], "structure": {"cell": {"a": 6.081}, "sites": [["Ti", "4a", 0, 0, 0], ["Ir", "8c", 0.25, 0.25, 0.25], ["Zn", "4b", 0.5, 0.5, 0.5]], "relaxed_in": "r²SCAN", "starting_structure": "a calculated one from the Open Quantum Materials Database"}, "values": {"plasma_frequency_eV": 1.58, "rms_fermi_velocity_1e5_m_per_s": 4.04, "resistivity_times_mean_free_path_1e-16_ohm_m2": 88.5}, "ground_state": {"method": "r²SCAN", "program": "dft", "energy_above_hull_meV_per_atom": 0, "magnetic_order": "none"}, "notes_on_the_results": {"notes": ["On their own k-mesh, these sums have 0.082 states per eV and atom at the Fermi level."]}, "run_times": {"this_property": ["r²SCAN single point with band energies, 7 runs (4 atoms, 9×9×9 k-mesh): from 8 s (bands at 56 k-points) to 24 s (bands at 752 k-points) on 4 vCPUs (AMD EPYC), summing to 90 s.", "BoltzTraP2, band interpolation and Boltzmann transport, 4 runs (4 atoms, 5 bands): from 9 s (56 irreducible k-points) to 17 s (752 irreducible k-points) on 4 vCPUs (AMD EPYC), summing to 44 s.", "Together these used 8.9 vCPU-minutes."]}}